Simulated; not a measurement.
{"formula": "Cd2SnSiAs4", "space_group": "I-4", "property": "infrared spectrum", "method": {"name": "r²SCAN+rVV10, from the harmonic vibrations at Γ and the Born charges, with the response to a field in r²SCAN", "program": "dft", "known_error": "In our tests of r²SCAN on 200 measured infrared and Raman lines of 41 crystals, half of the frequencies were within 1.6% and nine in ten within 7%, soft ones worst, but no intensity was compared with a measurement."}, "notes": ["By symmetry, the optical modes are 3A, seen in Raman spectra alone; and 6B + 6E, seen in both Raman and infrared spectra.", "The lines are at their harmonic, transverse frequencies. Stability away from Γ wasn't calculated. Only some are described one by one, mostly the strongest. Intensities are areas, averaged over directions and for a mole of the formula as it's written. A relative one has the largest as 100. Brackets give the direction of the field that is absorbed. Only the main shares of the kinetic energy are given. A line with no motion named may still stretch bonds.", "The values leave out spin–orbit coupling."], "caution": "The crystal's structure or ground state is in some doubt; see the notes after the results.", "values": {"infrared_active_lines": 12, "strongest_line_cm-1": 377, "its_intensity_km_per_mol": 570, "total_intensity_km_per_mol": 1635, "highest_polar_longitudinal_frequency_cm-1": 385, "lines": [{"frequency_cm-1": 45, "symmetry": "E (⊥ c)", "relative_intensity": 0, "raman_active": true, "kinetic_energy": "Cd 60%, As 32%"}, {"frequency_cm-1": 90, "symmetry": "E (⊥ c)", "relative_intensity": 3, "raman_active": true, "kinetic_energy": "As 35%, Sn 31%, Cd 28%"}, {"frequency_cm-1": 159, "symmetry": "E (⊥ c)", "relative_intensity": 42, "raman_active": true, "kinetic_energy": "Cd 46%, As 36%"}, {"frequency_cm-1": 189, "symmetry": "B (∥ c)", "relative_intensity": 34, "raman_active": true, "kinetic_energy": "As 42%, Cd 28%, Sn 25%"}, {"frequency_cm-1": 195, "symmetry": "E (⊥ c)", "relative_intensity": 14, "raman_active": true, "kinetic_energy": "As 69%, Cd 30%"}, {"frequency_cm-1": 199, "symmetry": "B (∥ c)", "relative_intensity": 9, "raman_active": true, "kinetic_energy": "As 79%, Cd 18%"}, {"frequency_cm-1": 226, "symmetry": "E (⊥ c)", "relative_intensity": 41, "raman_active": true, "kinetic_energy": "As 64%, Sn 34%"}, {"frequency_cm-1": 234, "symmetry": "B (∥ c)", "relative_intensity": 2, "raman_active": true, "kinetic_energy": "As 72%, Sn 24%"}, {"frequency_cm-1": 371, "symmetry": "B (∥ c)", "relative_intensity": 41, "raman_active": true, "kinetic_energy": "Si 81%, As 18%", "motion": "stretches Si–As"}, {"frequency_cm-1": 377, "symmetry": "E (⊥ c)", "relative_intensity": 100, "raman_active": true, "kinetic_energy": "Si 81%, As 19%", "motion": "stretches Si–As"}], "all_absorbing_lines_cm-1": [45, 66, 75, 90, 159, 189, 195, 199, 226, 234, 371, 377], "their_relative_intensities": [0, 0, 1, 3, 42, 34, 14, 9, 41, 2, 41, 100]}, "structure": {"cell": {"a": 5.999, "c": 11.454}, "sites": [["Cd", "2a", 0, 0, 0], ["Cd", "2c", 0, 0.5, 0.25], ["Sn", "2b", 0, 0, 0.5], ["Si", "2d", 0, 0.5, 0.75], ["As", "8g", 0.228, 0.2697, 0.6333]], "relaxed_in": "r²SCAN+rVV10", "starting_structure": "a calculated one, made by putting other elements into a structure from the Materials Project or the Crystallography Open Database and relaxing it with the learned potential PET-OMat"}, "ground_state": {"method": "r²SCAN+rVV10", "program": "dft", "energy_above_hull_meV_per_atom": 2, "magnetic_order": "none"}, "notes_on_the_results": {"notes": ["The Born charges, as means over directions and each element's atoms, are 2.20 for Cd, 2.49 for Sn, 2.00 for Si and −2.22 for As.", "The remaining notes are on the crystal's structure and ground state.", "At its size, the gap in r²SCAN+rVV10 is typically 20 to 40% too narrow, by our tests, and can be under half the real one."]}, "run_times": {"this_property": ["r²SCAN+rVV10 finite-difference Γ-point phonons with their ground state (8 atoms, 200 k-points): 3.3 min on 16 vCPUs (AMD EPYC).", "r²SCAN DFPT permittivity and Born charges with their ground state (8 atoms, 200 k-points, 5,280-point k-mesh for the field's response in a reduced basis): 23 min on 32 vCPUs (AMD EPYC).", "Together these used 13 vCPU-hours."]}}